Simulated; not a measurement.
{"series": "Ions by the loss of OMe from M(OMe)4(SMe2), in the gas", "what_changes": "the central atom, M", "about": "These values are gathered from the members' own records, and the series may have further members that aren't given here. A pair of members is compared in the methods that have both. The methods disagree on it if two put it in opposite orders, each by more than any stated margin, and it's otherwise too close to tell if one is within that margin. Signs are counted likewise. A percentage is null where the mean size is within the margin. Agreement between methods doesn't show that they're right.", "quantities": [{"quantity": "the threshold at 0 K of dissociative attachment, with the electron on what is lost, in eV", "methods_and_checks": ["A threshold is the least energy that an electron has to bring for the parts at rest, with no barrier or resonance calculated, and a negative one means that the step gives out energy. Single points in PySCF, in a triple-zeta basis with diffuse functions (quadruple zeta for CCSD(T)), on ωB97X-D3(BJ) structures, with a shared spin–orbit shift and, unless the value is vertical, zero-point energy. A member may never have been made. Each ion has the lowest form that any start reached. Other isomers weren't searched for, and may lie lower. Thresholds of attachment aren't checked against measurements."], "members": [{"member": "e⁻ + Ti(OMe)4(SMe2) → Ti(OMe)3(SMe2) + OCH3⁻", "ωB97M-V": 2.29, "PBE0-D3(BJ)": 2.37, "r²SCAN-D4": 2.68, "B2GP-PLYP-D3(BJ)": 2.62}, {"member": "e⁻ + Zr(OMe)4(SMe2) → Zr(OMe)3(SMe2) + OCH3⁻", "ωB97M-V": 3.35, "PBE0-D3(BJ)": 3.23, "r²SCAN-D4": 3.19, "B2GP-PLYP-D3(BJ)": 3.41}, {"member": "e⁻ + Hf(OMe)4(SMe2) → Hf(OMe)3(SMe2) + OCH3⁻", "ωB97M-V": 3.66, "PBE0-D3(BJ)": 3.48, "r²SCAN-D4": 3.47, "B2GP-PLYP-D3(BJ)": 3.69}], "agreement": {"margin": 0.05, "all methods": {"on_each_member's_sign": {"agree": 3, "disagree": 0}, "on_each_pair's_order": {"agree": 3, "disagree": 0}}, "PBE0-D3(BJ) against ωB97M-V": {"on_each_member's_sign": {"agree": 3, "disagree": 0}, "on_each_pair's_order": {"agree": 3, "disagree": 0}, "mean_difference": -0.0733, "mean_absolute_difference_as_percent_of_the_mean_size": 4.1, "mean_absolute_difference_in_changes_between_members_as_percent_of_their_mean_size": 19.0}, "r²SCAN-D4 against ωB97M-V": {"on_each_member's_sign": {"agree": 3, "disagree": 0}, "on_each_pair's_order": {"agree": 3, "disagree": 0}, "mean_difference": 0.0133, "mean_absolute_difference_as_percent_of_the_mean_size": 8.0, "mean_absolute_difference_in_changes_between_members_as_percent_of_their_mean_size": 42.3}, "B2GP-PLYP-D3(BJ) against ωB97M-V": {"on_each_member's_sign": {"agree": 3, "disagree": 0}, "on_each_pair's_order": {"agree": 3, "disagree": 0}, "mean_difference": 0.14, "mean_absolute_difference_as_percent_of_the_mean_size": 4.5, "mean_absolute_difference_in_changes_between_members_as_percent_of_their_mean_size": 21.9}}}, {"quantity": "the threshold at 0 K of dissociative ionisation, in eV", "methods_and_checks": ["A threshold is the least energy that an electron has to bring for the parts at rest, with no barrier or resonance calculated, and a negative one means that the step gives out energy. Single points in PySCF, in a triple-zeta basis with diffuse functions (quadruple zeta for CCSD(T)), on ωB97X-D3(BJ) structures, with a shared spin–orbit shift and, unless the value is vertical, zero-point energy. A member may never have been made. Each ion has the lowest form that any start reached. Other isomers weren't searched for, and may lie lower. The check that follows covers only the members that are marked as within it. On 16 measured thresholds of dissociative ionisation (of halomethanes, three hydrides and three carbonyls), ωB97M-V is off by a mean of 0.25 eV (2.1%), which passes the limit of 3% that was set beforehand, as do its trends."], "members": [{"member": "e⁻ + Ti(OMe)4(SMe2) → Ti(OMe)3(SMe2)⁺ + OCH3 + 2 e⁻", "ωB97M-V": 8.87, "PBE0-D3(BJ)": 8.65, "r²SCAN-D4": 8.7, "B2GP-PLYP-D3(BJ)": 8.78}, {"member": "e⁻ + Zr(OMe)4(SMe2) → Zr(OMe)3(SMe2)⁺ + OCH3 + 2 e⁻", "ωB97M-V": 9.15, "PBE0-D3(BJ)": 8.92, "r²SCAN-D4": 8.94, "B2GP-PLYP-D3(BJ)": 9.12}, {"member": "e⁻ + Hf(OMe)4(SMe2) → Hf(OMe)3(SMe2)⁺ + OCH3 + 2 e⁻", "ωB97M-V": 9.25, "PBE0-D3(BJ)": 9.02, "r²SCAN-D4": 9.05, "B2GP-PLYP-D3(BJ)": 9.24}], "agreement": {"margin": 0.05, "all methods": {"on_each_member's_sign": {"agree": 3, "disagree": 0}, "on_each_pair's_order": {"agree": 3, "disagree": 0}}, "PBE0-D3(BJ) against ωB97M-V": {"on_each_member's_sign": {"agree": 3, "disagree": 0}, "on_each_pair's_order": {"agree": 3, "disagree": 0}, "mean_difference": -0.227, "mean_absolute_difference_as_percent_of_the_mean_size": 2.5, "mean_absolute_difference_in_changes_between_members_as_percent_of_their_mean_size": 2.6}, "r²SCAN-D4 against ωB97M-V": {"on_each_member's_sign": {"agree": 3, "disagree": 0}, "on_each_pair's_order": {"agree": 3, "disagree": 0}, "mean_difference": -0.193, "mean_absolute_difference_as_percent_of_the_mean_size": 2.1, "mean_absolute_difference_in_changes_between_members_as_percent_of_their_mean_size": 10.5}, "B2GP-PLYP-D3(BJ) against ωB97M-V": {"on_each_member's_sign": {"agree": 3, "disagree": 0}, "on_each_pair's_order": {"agree": 3, "disagree": 0}, "mean_difference": -0.0433, "mean_absolute_difference_as_percent_of_the_mean_size": 0.5, "mean_absolute_difference_in_changes_between_members_as_percent_of_their_mean_size": 21.1}}}, {"quantity": "the threshold at 0 K of dissociative attachment, with the electron on what remains, in eV", "methods_and_checks": ["A threshold is the least energy that an electron has to bring for the parts at rest, with no barrier or resonance calculated, and a negative one means that the step gives out energy. Single points in PySCF, in a triple-zeta basis with diffuse functions (quadruple zeta for CCSD(T)), on ωB97X-D3(BJ) structures, with a shared spin–orbit shift and, unless the value is vertical, zero-point energy. A member may never have been made. Each ion has the lowest form that any start reached. Other isomers weren't searched for, and may lie lower. Thresholds of attachment aren't checked against measurements."], "members": [{"member": "e⁻ + Ti(OMe)4(SMe2) → Ti(OMe)3(SMe2)⁻ (rearranged) + OCH3", "note": "Ti(OMe)3(SMe2)⁻ has 1 stretched or broken C–S bond (4.00 Å) and 1 new Ti–C contact at a bonding distance (2.14 Å). So this value isn't comparable with an intact ion's. That form came from a start with a ligand already split, which anions with most other ligands didn't have.", "ωB97M-V": 1.72, "PBE0-D3(BJ)": 1.71, "r²SCAN-D4": 1.6, "B2GP-PLYP-D3(BJ)": 1.85}, {"member": "e⁻ + Zr(OMe)4(SMe2) → Zr(OMe)3(SMe2)⁻ (rearranged) + OCH3", "note": "Zr(OMe)3(SMe2)⁻ has 1 stretched or broken C–S bond (4.21 Å) and 1 new Zr–C contact at a bonding distance (2.29 Å). So this value isn't comparable with an intact ion's. That form came from a start with a ligand already split, which anions with most other ligands didn't have.", "ωB97M-V": 1.7, "PBE0-D3(BJ)": 1.66, "r²SCAN-D4": 1.52, "B2GP-PLYP-D3(BJ)": 1.8}, {"member": "e⁻ + Hf(OMe)4(SMe2) → Hf(OMe)3(SMe2)⁻ (rearranged) + OCH3", "note": "Hf(OMe)3(SMe2)⁻ has 1 stretched or broken C–S bond (4.18 Å) and 1 new Hf–C contact at a bonding distance (2.29 Å). So this value isn't comparable with an intact ion's. That form came from a start with a ligand already split, which anions with most other ligands didn't have.", "ωB97M-V": 1.69, "PBE0-D3(BJ)": 1.65, "r²SCAN-D4": 1.55, "B2GP-PLYP-D3(BJ)": 1.82}], "agreement": {"margin": 0.05, "all methods": {"on_each_member's_sign": {"agree": 3, "disagree": 0}, "on_each_pair's_order": {"agree": 0, "disagree": 0, "too_close_to_tell": 3}}, "PBE0-D3(BJ) against ωB97M-V": {"on_each_member's_sign": {"agree": 3, "disagree": 0}, "on_each_pair's_order": {"agree": 0, "disagree": 0, "too_close_to_tell": 3}, "mean_difference": -0.03, "mean_absolute_difference_as_percent_of_the_mean_size": 1.8, "mean_absolute_difference_in_changes_between_members_as_percent_of_their_mean_size": null}, "r²SCAN-D4 against ωB97M-V": {"on_each_member's_sign": {"agree": 3, "disagree": 0}, "on_each_pair's_order": {"agree": 0, "disagree": 0, "too_close_to_tell": 3}, "mean_difference": -0.147, "mean_absolute_difference_as_percent_of_the_mean_size": 8.6, "mean_absolute_difference_in_changes_between_members_as_percent_of_their_mean_size": null}, "B2GP-PLYP-D3(BJ) against ωB97M-V": {"on_each_member's_sign": {"agree": 3, "disagree": 0}, "on_each_pair's_order": {"agree": 0, "disagree": 0, "too_close_to_tell": 3}, "mean_difference": 0.12, "mean_absolute_difference_as_percent_of_the_mean_size": 7.0, "mean_absolute_difference_in_changes_between_members_as_percent_of_their_mean_size": null}}}]}